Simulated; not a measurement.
{"formula": "Mo3Sb7", "space_group": "Im-3m", "property": "relaxed structure and ground state", "method": {"name": "revPBE+D3", "program": "dft", "in_general": "The crystal is relaxed with density functional theory in a plane-wave PAW code, using revPBE+D3, with spin. That is revPBE, a GGA functional, with the D3(BJ) correction for dispersion forces. DFT starts from a learned potential's guess (PET-MAD or PET-OMat) where that lies near the starting structure, and from the starting structure too where the guess goes far. A few collinear magnetic orders are tried wherever a moment survives, and the relaxation keeps the starting symmetry unless such an order lowers it. All this is at 0 K, for perfectly ordered crystals, without zero-point energy, spin–orbit coupling or a Hubbard U."}, "structure": {"cell": {"a": 9.466}, "sites": [["Mo", "12e", 0.3424, 0, 0], ["Sb", "12d", 0.25, 0, 0.5], ["Sb", "16f", 0.1619, 0.1619, 0.1619]], "relaxed_in": "revPBE+D3", "starting_structure": "a calculated one from the Alexandria database", "before_relaxation": {"space_group": "Im-3m", "cell": {"a": 9.648}, "sites": [["Mo", "12e", 0.3409, 0, 0], ["Sb", "12d", 0.25, 0, 0.5], ["Sb", "16f", 0.1603, 0.1603, 0.1603]]}}, "values": {"volume_Å3_per_atom": 21.21, "density_g_per_cm3": 8.93, "formation_energy_eV_per_atom": -0.092, "band_gap_eV": 0.0, "magnetic_order": "none"}, "notes_on_the_results": {"notes": ["Relaxed Mo₃Sb₇: space group Im-3m, 20 atoms in the primitive cell, 21.21 Å³ per atom, 8.93 g/cm³", "Neighbours: Mo has 8 Sb (4 at 2.76 and 4 at 2.80 Å) and 1 Mo at 2.98 Å. Sb1 has 4 Mo at 2.80 Å and 4 Sb at 3.35 Å. Sb2 has 3 Mo at 2.76 Å and 4 Sb (1 at 2.89 and 3 at 3.07 Å).", "Formation energy: −0.092 eV per atom, from bcc Mo (space group Im-3m) and rhombohedral Sb (space group R-3m).", "Magnetism: no moments. No lower state came from starting with parallel or opposed spins.", "Band gap (revPBE+D3): none, so it is a metal. The density of states at the Fermi level, averaged over about 0.1 eV, is 0.98 per eV per atom."]}, "run_times": {"this_calculation": ["The learned potential PET-MAD, first guess at the structure, which DFT may not use (20 atoms): 14 s on 4 vCPUs (AMD EPYC).", "revPBE+D3 single point, 8 runs (20 atoms): from 6 s (108 k-points, light settings) to 31 s (5×5×5 k-mesh, spin-polarised, light settings) on 4 vCPUs (AMD EPYC), summing to 2.4 min.", "revPBE+D3 single point, 4 runs (spin-polarised, light settings): from 11 s to 40 s (both of those: 40 atoms, 54 k-points) on 16 vCPUs, summing to 86 s.", "revPBE+D3 relaxation (20 atoms, 5×5×5 k-mesh, 6 steps): 19 s on 16 vCPUs (AMD EPYC).", "revPBE+D3 single point with band energies (20 atoms, 5×5×5 k-mesh, bands at 29 k-points): 22 s on 4 vCPUs (AMD EPYC).", "s-dftd3, D3 dispersion energies at several volumes (20 atoms): 2 s on 4 vCPUs (AMD EPYC).", "Together these used 40 vCPU-minutes."]}}